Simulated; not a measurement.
{"subject": "Diffusion of the O interstitial, at charge 0, along the Σ3 (112)[1-10] symmetric tilt boundary of MgO (rock salt)", "series": ["Interstitials diffusing along the Σ3 (112)[1-10] symmetric tilt boundary of MgO (rock salt), in which the moving element or its charge changes", "Diffusion of the O interstitial, at charge 0, along grain boundaries of MgO (rock salt), in which the boundary changes"], "method": "Plane-wave PAW r²SCAN, at a cutoff of 540 eV, with no spin–orbit coupling, zero-point energy, tunnelling or entropy. The periodic cell has 280 sites and one defect, 9.4 Å from its images. Its size is fixed, as are the atoms at its second boundary, 14.5 Å away on one side and 16.9 Å on the other side. The perfect crystal's cell has 128 sites, and meshes that are about as dense. A learned potential proposed the defect's forms and the hops between them, some of several atoms at once, within about 4.5 Å of the boundary. An optimiser of ours then relaxed on r²SCAN's forces the forms that might be lowest, and the forms and saddles of the lowest routes, aiming at 0.03 eV/Å, on 2 k-points and with a Gaussian smearing of 0.01 eV. Those runs had no spin. Hops in which atoms pass from site to site in a ring round the cell were left out. Each relaxed hop was traced from end to end, in steps that move no atom by more than about 0.7 Å, so a short one may have no points but its ends and its top. No frequencies were calculated. Each energy is a single point on 2 k-points, with a search for lower electronic states, extrapolated from a smearing of 0.01 eV. In the hybrids that search is the program's lighter one. The other methods are such single points on r²SCAN's deciding structures, on 2 k-points, scaled to their own volume of MgO: HSE06 (510 eV, lengths × 0.9995), DD-PBE0 (510 eV, lengths × 0.9958) and PBEsol (510 eV, lengths × 1.0027). Lengths, charges and moments are r²SCAN's. DD-PBE0 is a dielectric-dependent hybrid, whose share of exact exchange, 0.333, is one over r²SCAN's electronic permittivity of the host. Levels are means over the k-points, counted from the perfect crystal's valence edge. One with little share near the defect is the host's. A route is a chain of hops that carries the defect on without end, at least partly along the named direction, and its migration barrier is its highest point over that defect's lowest form. Of the host's atoms only O was sent from site to site, so forms and routes with antisites weren't sought, though any that turned up count. They could raise or lower the barrier. The clean boundary has the crystal's composition, and a strongly bound defect may mean that a real one doesn't. Each migration barrier counts from the lowest state in its own cell, so where the boundary binds the mover it can have a higher one than the crystal and still carry more.", "known_errors": "In random cases with a gap, a second search, twice as hard and on another potential, changed the easiest direction's value by 0.14 eV on average (10% of the mean value), and by over 0.1 eV in 2 of 12, and the other direction's by 0.05 eV on average (3% of the mean value), and by over 0.1 eV in 1 of 10. In tests, mostly of metals' grain boundaries, a new search in a cell of about twice the area changed the easiest direction's value by 0.15 eV on average (8% of the mean value), and by over 0.1 eV in 7 of 12, and the other direction's by 0.13 eV on average (6% of the mean value), and by over 0.1 eV in 3 of 11. One ordered boundary or interface at 0 K isn't a real one, which is more disordered and has many routes.", "lab_check": "This sort missed its lab check, of migration barriers in oxides. The mean error of r²SCAN was 2.69 eV for 6 measured activation energies, none in HfO₂ (75% of their size, with all of ours too low). Differences between movers in one oxide were off by 2.33 eV, or 166% of their measured size. A measured one can include the cost of forming the defect, which a migration barrier doesn't.", "clean_boundary": {"method": "r²SCAN", "crystal": "rock salt", "sigma": 3, "disorientation_deg": 60.0, "energy_J_m2": 2.216, "excess_volume_A": 0.71, "roomiest_hole_radius_A": 2.08, "roomiest_hole_radius_in_the_bulk_A": 1.82, "repeat_in_coincidence_cells": 1, "found_by": "A search of 457 trials on interatomic potentials, ranked by the learned PET-MAD, varied the grains' slide, the boundary's number of atoms and its repeat, at the crystal's composition. r²SCAN relaxed the lowest candidates, and this is the lowest of those that ended soundly, or the simplest that ties with it. Another form lies within 3% of its energy."}, "gap_of_the_perfect_crystal_eV": {"r²SCAN": 5.69, "HSE06": 6.56, "DD-PBE0": 8.27, "PBEsol": 4.62}, "in_the_perfect_crystal": [{"defect": "the O interstitial", "searched": {"PET-MAD": {"starts": 64, "forms": 2, "paths": 73}, "r²SCAN": {"forms": 1, "paths": 2, "further_tops_looked_at": 2}}, "forms": [{"form": "A", "O_atom_farthest_off_a_site": {"neighbours_A": {"O": [1.42]}, "next_atom_beyond_those_A": 1.92, "Voronoi_volume_A3": 8.0, "from_the_nearest_O_site_A": 0.71, "Bader_charge_e": -0.91}, "levels": {"r²SCAN": {"highest_filled": {"eV": 0.44, "share_near_the_defect": 0.74}, "lowest_empty": {"eV": 6.39, "share_near_the_defect": 0.24}}, "HSE06": {"highest_filled": {"eV": 0.29, "share_near_the_defect": 0.7}, "lowest_empty": {"eV": 7.31, "share_near_the_defect": 0.14}}}, "over_the_lowest_form_eV": {"r²SCAN": 0.0}}], "main_hops": [{"hop": 1, "between_forms": ["A", "A"], "atoms_that_move_A": [["O", 1.99]], "O_at_the_top": {"neighbours_A": {"O": [1.8, 1.81], "Mg": [1.82, 1.82]}, "next_atom_beyond_those_A": 2.51, "Voronoi_volume_A3": 7.5, "Bader_charge_e": -0.85}, "levels": {"r²SCAN": {"highest_filled": {"eV": 0.25, "share_near_the_defect": 0.87}, "lowest_empty": {"eV": 4.03, "share_near_the_defect": 0.96}}, "HSE06": {"highest_filled": {"eV": 0.16, "share_near_the_defect": 0.71}, "lowest_empty": {"eV": 5.33, "share_near_the_defect": 0.96}}}, "top_over_its_two_ends_eV": {"r²SCAN": [1.18, 1.18]}, "top_over_the_lowest_form_eV": {"r²SCAN": 1.18}}], "lowest_route_in_any_direction": {"hops_in_a_repeat": 1, "repeat_A": 2.97, "highest_hop": 1, "migration_barrier_eV": {"r²SCAN": 1.18, "HSE06": 1.54, "DD-PBE0": 1.71, "PBEsol": 1.03}}}], "at_the_boundary": [{"defect": "the O interstitial", "searched": {"PET-MAD": {"starts": 298, "forms": 39, "paths": 621}, "r²SCAN": {"forms": 16, "paths": 1, "further_tops_looked_at": 15}}, "forms": [{"form": "A", "O_atom_farthest_off_a_site": {"height_A": 0.06, "neighbours_A": {"O": [1.5]}, "next_atom_beyond_those_A": 2.06, "Voronoi_volume_A3": 9.8, "from_the_nearest_O_site_A": 1.39, "Bader_charge_e": -0.89}, "host_atoms_well_off_their_sites": 1, "levels": {"r²SCAN": {"highest_filled": {"eV": 0.22, "share_near_the_defect": 0.01}, "lowest_empty": {"eV": 4.46, "share_near_the_defect": 0.81}}, "HSE06": {"highest_filled": {"eV": 0.18, "share_near_the_defect": 0.01}, "lowest_empty": {"eV": 5.69, "share_near_the_defect": 0.29}}}, "over_the_lowest_form_eV": {"r²SCAN": 0.0}}, {"form": "B", "O_atom_farthest_off_a_site": {"height_A": 1.35, "neighbours_A": {"O": [1.48]}, "next_atom_beyond_those_A": 1.94, "Voronoi_volume_A3": 10.3, "from_the_nearest_O_site_A": 1.06, "Bader_charge_e": -0.88}, "host_atoms_well_off_their_sites": 1, "levels": {"r²SCAN": {"highest_filled": {"eV": 0.39, "share_near_the_defect": 0.57}, "lowest_empty": {"eV": 4.7, "share_near_the_defect": 0.67}}}, "over_the_lowest_form_eV": {"r²SCAN": 0.68}}, {"form": "C", "O_atom_farthest_off_a_site": {"height_A": 0.13, "neighbours_A": {"O": [1.54]}, "next_atom_beyond_those_A": 2.18, "Voronoi_volume_A3": 10.2, "from_the_nearest_O_site_A": 1.61, "Bader_charge_e": -0.9}, "host_atoms_well_off_their_sites": 2, "levels": {"r²SCAN": {"highest_filled": {"eV": 0.53, "share_near_the_defect": 0.41}, "lowest_empty": {"eV": 3.76, "share_near_the_defect": 0.89}}}, "over_the_lowest_form_eV": {"r²SCAN": 1.12}}, {"form": "D", "O_atom_farthest_off_a_site": {"height_A": 4.31, "neighbours_A": {"O": [1.43]}, "next_atom_beyond_those_A": 1.91, "Voronoi_volume_A3": 8.1, "from_the_nearest_O_site_A": 0.79, "Bader_charge_e": -0.91}, "levels": {"r²SCAN": {"highest_filled": {"eV": 0.27, "share_near_the_defect": 0.1}, "lowest_empty": {"eV": 4.94, "share_near_the_defect": 0.01}}}, "over_the_lowest_form_eV": {"r²SCAN": 2.01}}, {"form": "E", "O_atom_farthest_off_a_site": {"height_A": 4.13, "neighbours_A": {"O": [1.43]}, "next_atom_beyond_those_A": 1.93, "Voronoi_volume_A3": 8.1, "from_the_nearest_O_site_A": 0.73, "Bader_charge_e": -0.9}, "levels": {"r²SCAN": {"highest_filled": {"eV": 0.5, "share_near_the_defect": 0.8}, "lowest_empty": {"eV": 4.94, "share_near_the_defect": 0.01}}}, "over_the_lowest_form_eV": {"r²SCAN": 2.05}}, {"form": "F", "O_atom_farthest_off_a_site": {"height_A": 4.62, "neighbours_A": {"O": [1.43]}, "next_atom_beyond_those_A": 1.91, "Voronoi_volume_A3": 8.1, "from_the_nearest_O_site_A": 0.76, "Bader_charge_e": -0.91}, "levels": {"r²SCAN": {"highest_filled": {"eV": 0.32, "share_near_the_defect": 0.41}, "lowest_empty": {"eV": 4.94, "share_near_the_defect": 0.0}}}, "over_the_lowest_form_eV": {"r²SCAN": 2.21}}, {"form": "G", "O_atom_farthest_off_a_site": {"height_A": 3.36, "neighbours_A": {"O": [1.45]}, "next_atom_beyond_those_A": 1.89, "Voronoi_volume_A3": 7.9, "from_the_nearest_O_site_A": 0.73, "Bader_charge_e": -0.93}, "levels": {"r²SCAN": {"highest_filled": {"eV": 0.28, "share_near_the_defect": 0.43}, "lowest_empty": {"eV": 4.9, "share_near_the_defect": 0.13}}}, "over_the_lowest_form_eV": {"r²SCAN": 2.26}}, {"form": "H", "O_atom_farthest_off_a_site": {"height_A": 3.84, "neighbours_A": {"O": [1.42]}, "next_atom_beyond_those_A": 1.92, "Voronoi_volume_A3": 8.1, "from_the_nearest_O_site_A": 0.76, "Bader_charge_e": -0.9}, "levels": {"r²SCAN": {"highest_filled": {"eV": 0.73, "share_near_the_defect": 0.8}, "lowest_empty": {"eV": 4.93, "share_near_the_defect": 0.06}}}, "over_the_lowest_form_eV": {"r²SCAN": 2.32}}], "main_hops": [], "lowest_route_along_[1-10]": "None was finished.", "lowest_route_along_[11-1]": "None was finished."}], "no_result": "These searches give no migration barrier along the boundary.", "run_times": ["search for forms and paths on the learned potential PET-MAD (281 atoms): 4,943 s on 16 vCPUs (AMD EPYC).", "r²SCAN relaxations of forms, paths and saddles in the DFT code, 13 runs (281 atoms): 20 to 462 s each on one H100.", "search for forms and paths on the learned potential PET-MAD, 12 runs (129 to 281 atoms): 3 to 8,617 s each on 8 vCPUs (AMD EPYC, AMD EPYC 9755, Intel Xeon).", "force constants on the learned potential PET-MAD, from which DFT's optimiser starts, 5 runs (281 atoms): 78 to 290 s each on 8 vCPUs (AMD EPYC, AMD EPYC 9755, Intel Xeon).", "r²SCAN single point, with a search for lower electronic states, in the DFT code, 8 runs (281 atoms): 15 to 27 s each on one H100.", "HSE06 stresses of the perfect crystal, for its lattice, in the DFT code (2 atoms): 10 s on 16 vCPUs (Intel Xeon).", "HSE06 single point, with a search for lower electronic states, in the DFT code, 2 runs (280 to 281 atoms): 47 to 50 s each on one H100.", "r²SCAN electronic permittivity of the perfect crystal (2 atoms): 8 s on 16 vCPUs (Intel Xeon).", "DD-PBE0 stresses of the perfect crystal, for its lattice, in the DFT code (2 atoms): 11 s on 16 vCPUs (AMD EPYC).", "DD-PBE0 single point, with a search for lower electronic states, in the DFT code, 2 runs (280 to 281 atoms): 56 to 59 s each on one H100.", "PBEsol stresses of the perfect crystal, for its lattice, in the DFT code (2 atoms): 7 s on 16 vCPUs (Intel Xeon).", "PBEsol single point, with a search for lower electronic states, in the DFT code (281 atoms): 14 s on one H100.", "r²SCAN single point, with a search for lower electronic states, in the DFT code (280 atoms): 280 s on 16 vCPUs (AMD EPYC).", "PBEsol single point, with a search for lower electronic states, in the DFT code (280 atoms): 320 s on 16 vCPUs (Intel Xeon 6975P-C).", "r²SCAN band edges of the perfect crystal (2 atoms): 8 s on 16 vCPUs (Intel Xeon).", "HSE06 band edges of the perfect crystal (2 atoms): 7 s on 16 vCPUs (Intel Xeon).", "DD-PBE0 band edges of the perfect crystal (2 atoms): 8 s on 16 vCPUs (AMD EPYC).", "PBEsol band edges of the perfect crystal (2 atoms): 5 s on 16 vCPUs (Intel Xeon).", "r²SCAN relaxations of forms, paths and saddles in the DFT code, 4 runs (129 atoms): 239 to 424 s each on 8 vCPUs (AMD EPYC).", "r²SCAN single point, with a search for lower electronic states, in the DFT code, 3 runs (128 to 129 atoms): 222 to 308 s each on 8 vCPUs (AMD EPYC).", "HSE06 single point, with a search for lower electronic states, in the DFT code, 3 runs (128 to 129 atoms): 18 to 25 s each on one H200.", "DD-PBE0 single point, with a search for lower electronic states, in the DFT code, 3 runs (128 to 129 atoms): 20 to 25 s each on one H200.", "PBEsol single point, with a search for lower electronic states, in the DFT code, 3 runs (128 to 129 atoms): 141 to 144 s each on 8 vCPUs (AMD EPYC, Intel Xeon)."]}